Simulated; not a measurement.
{"formula": "SrCaF2", "space_group": "R-3m", "property": "phonon spectrum", "method": {"name": "harmonic phonons by finite displacements in r²SCAN", "program": "The DFT code for the forces and phonopy 4.13 for the interpolation, with our own scripts for the force constants and sums", "known_error": "In our tests on crystals that r²SCAN makes metals without moments, the entropy at 298 K was typically 2% from the measured one and at worst 13% too low (13 crystals), the highest optical frequency at Γ, without any longitudinal shift, typically 4% and at worst 14% (14), and the zone's boundary wasn't tested."}, "notes": ["The force constants are from frozen waves at 8 distinct wavevectors, on a superlattice that is at least 15 Å across.", "The electrons are smeared by 0.15 eV, which weakens any anomaly that comes from the Fermi surface.", "The sums over the modes are given whether or not the crystal survives to each temperature, and leave out anharmonicity, thermal expansion and the electrons' part.", "The k-points can move a metal's low modes far: in our tests a denser mesh raised one by half in one metal, and made a large imaginary one real in another.", "An instability that the Fermi surface causes between the calculated wavevectors could be missed, as could a weak one to a uniform strain.", "The Debye temperature is that of a Debye spectrum with the same mean frequency, and can lie far from the usual one, which rests on the sound waves.", "The dispersion's lines are in the reciprocal axes of the conventional cell, and run from Γ up to the wave that doubles the primitive cell. A point with * is interpolated, which is least sure for the lowest branches, and can make a real mode imaginary.", "Wavevectors q are in the reciprocal axes of the conventional cell."], "caution": "Some of these results are doubtful; see the notes after them.", "structure": {"cell": {"a": 4.14, "c": 18.616}, "sites": [["Sr", "3a", 0, 0, 0], ["Ca", "3b", 0, 0, 0.5], ["F", "6c", 0, 0, 0.3778]], "relaxed_in": "r²SCAN", "starting_structure": "a calculated one from the Alexandria database"}, "values": {"has_imaginary_modes": false, "highest_frequency_cm-1": 345, "optical_frequencies_at_gamma_cm-1": [119, 119, 152, 215, 215, 247, 247, 290, 317], "frequencies_at_zone_boundary_cm-1": {"q = (0, 0, 3/2)": [57, 57, 102, 102, 102, 152, 212, 212, 249, 251, 251, 345], "q = (0, 1/2, 1)": [67, 83, 136, 144, 153, 187, 193, 210, 220, 246, 281, 316], "q = (1/2, 0, 1/2)": [85, 103, 124, 149, 152, 176, 182, 204, 243, 250, 284, 312]}, "dispersion_cm-1": {"(ζ, 0, 0)": {"ζ = 0": [0, 0, 0, 119, 119, 152, 215, 215, 247, 247, 290, 317], "ζ = 3/8*": [74, 85, 133, 142, 149, 169, 194, 204, 239, 244, 300, 305], "ζ = 3/4": [77, 81, 111, 114, 133, 159, 208, 209, 241, 247, 270, 332], "ζ = 9/8*": [46, 63, 88, 116, 116, 156, 210, 215, 243, 250, 262, 339], "ζ = 3/2": [67, 83, 136, 144, 153, 187, 193, 210, 220, 246, 281, 316]}, "(ζ, ζ, 0)": {"ζ = 0": [0, 0, 0, 119, 119, 152, 215, 215, 247, 247, 290, 317], "ζ = 1/6*": [57, 80, 120, 129, 149, 158, 203, 212, 228, 249, 299, 309], "ζ = 1/4": [74, 105, 137, 144, 158, 167, 189, 207, 222, 258, 295, 303], "ζ = 1/3*": [78, 124, 132, 145, 154, 170, 186, 208, 220, 266, 279, 308], "ζ = 1/2": [67, 83, 136, 144, 153, 187, 193, 210, 220, 246, 281, 316]}, "(0, 0, ζ)": {"ζ = 0": [0, 0, 0, 119, 119, 152, 215, 215, 247, 247, 290, 317], "ζ = 3/8*": [19, 19, 34, 117, 117, 154, 215, 215, 248, 248, 280, 325], "ζ = 3/4*": [36, 36, 65, 112, 112, 157, 213, 213, 249, 249, 264, 335], "ζ = 9/8*": [51, 51, 90, 106, 106, 155, 212, 212, 250, 250, 253, 342], "ζ = 3/2": [57, 57, 102, 102, 102, 152, 212, 212, 249, 251, 251, 345]}}, "density_of_states": {"bin_width_cm-1": 20, "percent_of_modes": [0, 1, 2, 8, 5, 6, 11, 12, 6, 6, 12, 6, 9, 5, 4, 5, 3, 0]}, "mean_frequency_cm-1": 184, "mean_frequency_by_element_cm-1": {"Sr": 119, "Ca": 161, "F": 228}, "debye_temperature_of_the_mean_frequency_K": 353, "widest_gap_cm-1": 0, "zero_point_energy_meV_per_atom": 34.2, "vibrational_free_energy_meV_per_atom": {"50 K": 34, "100 K": 31, "200 K": 14, "298 K": -14, "600 K": -141, "1000 K": -369}, "vibrational_entropy_J_per_K_mol_atoms": {"50 K": 2.7, "100 K": 9.8, "200 K": 22.4, "298 K": 31.3, "600 K": 48.1, "1000 K": 60.7}, "isochoric_heat_capacity_J_per_K_mol_atoms": {"50 K": 6.0, "100 K": 14.6, "200 K": 21.3, "298 K": 23.2, "600 K": 24.5, "1000 K": 24.8}, "isochoric_specific_heat_at_298_K_J_per_g_K": 0.559, "mean_on_site_force_constant_N_per_m": {"Sr": 87, "Ca": 72, "F": 62}, "rms_displacement_along_one_axis_at_298_K_Å": {"Sr": 0.103, "Ca": 0.112, "F": 0.114}, "rms_displacement_along_one_axis_at_0_K_Å": {"Sr": 0.044, "Ca": 0.056, "F": 0.066}, "rms_displacement_by_axis_at_298_K_Å": {"Sr": {"c": 0.119, "perpendicular to c": 0.095}, "Ca": {"c": 0.094, "perpendicular to c": 0.119}, "F": {"c": 0.106, "perpendicular to c": 0.118}}}, "ground_state": {"method": "r²SCAN", "program": "dft", "energy_above_hull_meV_per_atom": 81, "magnetic_order": "none"}, "notes_on_the_results": {"notes": ["The zone's boundary is listed only where a wave doubles the cell. The softest mode there has 77% of its kinetic energy on Sr and 23% on F, and moves the atoms mostly perpendicular to c. Sr moves furthest.", "The spectrum has no gap wider than 6 cm⁻¹.", "It's calculated as a metal, without LO–TO splitting, so if the real crystal has a gap, the top of each band of modes may be too low.", "The remaining notes are on the crystal's structure and ground state.", "The ground state's bands, in r²SCAN, touch or overlap only slightly, and that functional can close a real gap."]}, "run_times": {"this_property": ["r²SCAN single point (4 atoms, 2,048 k-points): 13 s on 4 vCPUs (Intel Xeon).", "r²SCAN single point, 33 runs: from 20 s (4 atoms, 2,048 k-points) to 1.9 min (16 atoms, 512 k-points) on 16 vCPUs, summing to 36 min.", "phonopy, phonon spectrum and thermal properties from given force constants (4 atoms): 2 s on 4 vCPUs (AMD EPYC).", "phonopy, phonon density of states from given force constants (4 atoms): 2 s on 4 vCPUs (AMD EPYC).", "phonopy, phonon dispersion from given force constants (4 atoms): 2 s on 4 vCPUs (AMD EPYC).", "Together these used 9.7 vCPU-hours."]}}